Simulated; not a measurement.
{"formula": "Na2SnSi2O7", "space_group": "P-1", "property": "refractive index and optical absorption", "method": {"name": "r²SCAN by independent particles, moved to HSE06's gap, without excitons, local fields, phonons or spin–orbit coupling", "program": "dft", "known_error": "In our tests on 54 crystals with direct gaps over 1.2 eV, it missed the refractive index measured below the gap by 3% on average, while Abbe numbers were about a quarter too high, and absorption near the edge was often only half the measured."}, "notes": ["The remaining notes are on the crystal's structure and ground state.", "The gap in r²SCAN is typically 20 to 30% too narrow, by our tests."], "values": {"refractive_index_at_long_wavelengths": 1.63, "electronic_permittivity": 2.65, "refractive_index_at_589_nm": 1.64, "birefringence_at_long_wavelengths": 0.008, "birefringence_at_589_nm": 0.008, "abbe_number": 64, "onset_of_direct_absorption_at_1_per_μm_eV": 6.27, "onset_above_band_gap_eV": 0.63, "onset_of_direct_absorption_at_10_per_μm_eV": 7.12, "direct_absorption_at_589_nm_per_μm": 0, "efficiency_of_an_ideal_solar_cell_0.5_μm_thick_by_direct_absorption_percent": 0.0}, "structure": {"cell": {"a": 5.313, "b": 6.561, "c": 8.656, "alpha": 71.74, "beta": 86.82, "gamma": 85.62}, "sites": [["Na", "2i", 0.2311, 0.3471, 0.5024], ["Na", "2i", 0.2538, 0.1327, 0.9092], ["Sn", "2i", 0.2151, 0.7132, 0.7285], ["Si", "2i", 0.2244, 0.6393, 0.1438], ["Si", "2i", 0.3207, 0.939, 0.3362], ["O", "2i", 0.023, 0.4437, 0.739], ["O", "2i", 0.1234, 0.1306, 0.3451], ["O", "2i", 0.1339, 0.7182, 0.9584], ["O", "2i", 0.2775, 0.8749, 0.1687], ["O", "2i", 0.3019, 0.7199, 0.4905], ["O", "2i", 0.3866, 0.9961, 0.6855], ["O", "2i", 0.4776, 0.4911, 0.1922]], "relaxed_in": "r²SCAN", "starting_structure": "a guess, made by putting other elements into another crystal's structure, and relaxing or resizing it with learned potentials"}, "ground_state": {"method": "r²SCAN", "program": "dft", "energy_above_hull_meV_per_atom": 0, "magnetic_order": "none"}, "notes_on_the_results": {"notes": ["Every transition is moved up by 1.12 eV, which makes the least direct gap 5.63 eV, as in HSE06. That is also its band gap.", "The transition across r²SCAN's least direct gap, at Γ, is forbidden or nearly so: its Kane energy 2|p|²/m is under 0.01 eV. The first transition at that point whose mean Kane energy is 1 eV or more lies 1.06 eV higher.", "Direct absorption that is under 1 per μm, but can still matter in a thick piece, begins at the least direct gap of 5.63 eV.", "Some polarisation reaches 1 per μm at 6.15 eV, and at 6.83 eV all of them do, a spread of 0.67 eV. The first polarisation lies at 44° from b and the last at 41° from a, 73° apart.", "Up to 13 eV, the mean ε₂, smoothed by 0.1 eV, has peaks of 1.4 at 7.9 eV and 3.3 at 11.9 eV.", "The onsets share the error of HSE06's gap. In our tests on crystals other than halides to which it gave 4 to 6 eV, HSE06 missed 14 measured band gaps by 0.4 eV on average, nearly always too narrow, and 28 edges of absorption by as much, either way."]}, "run_times": {"this_property": ["HSE06 single point with band energies (24 atoms, 18 k-points, bands at 6 k-points): 14 s on 16 vCPUs (AMD EPYC).", "r²SCAN single point with independent-particle optics (24 atoms, 72 k-points, 36-point k-mesh for the optics, 147 bands, k·p interpolation between the k-points): 20 s on 16 vCPUs (AMD EPYC).", "r²SCAN single point with independent-particle optics (24 atoms, 72 k-points, 1 k-point for the optics, 43 empty bands): 12 s on 16 vCPUs (AMD EPYC).", "Together these used 12 vCPU-minutes."]}}